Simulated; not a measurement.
{"formula": "Ag5Se", "space_group": "P-62m", "property": "plasma frequency and Fermi velocity", "method": {"name": "r²SCAN", "program": "The DFT code and BoltzTraP2 26.3.1", "known_error": "In our tests on 28 metals, its plasma frequencies missed the measured ones by 13% in the median and were mostly too high, most of all in the magnets Fe and FeSn, at 1.7 and 2.6 times the measured."}, "notes": ["BoltzTraP2 interpolated the bands from 2540 irreducible k-points. The sums over the Fermi surface are at 300 K, without spin–orbit coupling. The plasma frequency is Drude's, unscreened. All electrons are taken to have one mean free path λ, which isn't calculated. Correlations that make electrons heavier are left out."], "caution": "The crystal's structure or ground state is in some doubt; see the notes after the results.", "values": {"plasma_frequency_eV": 3.91, "rms_fermi_velocity_1e5_m_per_s": 7.9, "resistivity_times_mean_free_path_1e-16_ohm_m2": 25.7, "lowest_plasma_frequency_eV": 3.39, "highest_plasma_frequency_eV": 4.78, "resistivity_times_mean_free_path_along_best_axis_1e-16_ohm_m2": 16.8, "resistivity_times_mean_free_path_along_worst_axis_1e-16_ohm_m2": 35.1}, "structure": {"cell": {"a": 5.117, "c": 4.78}, "sites": [["Ag", "2c", "1/3", "2/3", 0], ["Ag", "3g", 0.3436, 0, 0.5], ["Se", "1a", 0, 0, 0]], "relaxed_in": "r²SCAN", "starting_structure": "a calculated one from the Alexandria database"}, "ground_state": {"method": "r²SCAN", "program": "dft", "energy_above_hull_meV_per_atom": 78, "magnetic_order": "none"}, "notes_on_the_results": {"notes": ["The plasma frequency is 3.39 eV in the ab plane and 4.78 along c, with a root mean square of 3.91. On their own k-mesh, these sums have 0.17 states per eV and atom at the Fermi level.", "The resistivity times λ is 35.1 × 10⁻¹⁶ Ω m² in the ab plane and 16.8 along c, with a harmonic mean of 25.7.", "The remaining notes are on the crystal's structure and ground state.", "Another structure of this formula, one from Alexandria in space group Cmmm, lies 32 meV per atom below the crystal."]}, "run_times": {"this_property": ["r²SCAN single point with band energies, 6 runs (6 atoms, 8×8×8 k-mesh): from 34 s (bands at 72 k-points) to 81 s (bands at 320 k-points) on 4 vCPUs (Intel Xeon), summing to 5.9 min.", "r²SCAN single point with band energies, 4 runs (6 atoms, 8×8×8 k-mesh): from 18 s (bands at 370 k-points) to 38 s (bands at 1,270 k-points) on 16 vCPUs (Intel Xeon), summing to 1.8 min.", "BoltzTraP2, band interpolation and Boltzmann transport, 5 runs (6 atoms, 3 bands): from 5 s (72 irreducible k-points) to 52 s (2,540 irreducible k-points) on 4 vCPUs (Intel Xeon), summing to 83 s.", "Together these used 57 vCPU-minutes."]}}